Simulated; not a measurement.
{"series": "Guests making the same hops into vacancies of amorphous W₃₉Si₂₃N₃₈, in which only the guest changes", "guest": "Nb", "host": "amorphous W₃₉Si₂₃N₃₈", "what": "One Nb atom on a site of W, hopping into a vacancy of that site's element beside it. A real glass needn't diffuse by vacancies, which can close up, above all when it's warm.", "method": "Plane-wave PAW DFT in our DFT code, in neutral cells at the host's own lattice, with a Gaussian smearing of 0.1 eV and no vibrational terms. r²SCAN relaxed the atoms to about 0.025 eV/Å, and ran climbing-image elastic bands to 0.06, at the one k-point (¼, ¼, ¼) and without the program's default test that a top has only one unstable direction. Its energies are single points with a search for lower electronic states, on a shifted 2×2×2 mesh, with a smooth cutoff centred on 510 eV, and are extrapolated to no smearing. PBEsol and RPBE have the same structures, scaled to the host's volume in that functional, with no relaxation or search of their own, so a very low barrier can come out negative. They start from r²SCAN's state, or for a foreign guest from V to Ni afresh, with a moment on it.", "search": "The learned potential PET-MAD-S 1.6 tried 24 random vacancies, each with up to three of its nearest like atoms. 21 stayed open at both ends of a hop with a barrier, and each took its easiest such hop. r²SCAN ran 12 of them for the host's own atom, and these are among those that it confirmed. So they aren't a fair sample of all its sites, and probably favour that atom over a guest. A guest starts from that atom's band. The potential also relaxed three bowed paths for it, and r²SCAN ran the lowest that went another way, if that was about as low. Other neighbours' hops, and the vacancy's way back round the guest, weren't tried.", "definitions": "The substitution energy is that of exchanging a host atom for the guest, with both elements as reservoirs. It and the binding count from any lower state to which the host relaxed once its atom was put back (host_settled_by_eV). A vacancy's formation energy is against its own element too. The binding is positive where the guest makes the vacancy cheaper to form. The barrier is the path's top over its start. The activation over the host's own atom is the guest's barrier, less that atom's on the same hop and less the binding. An element's reference is its crystal, relaxed in each functional: body-centred cubic Nb; body-centred cubic W. A rate is (kT/h) exp(−barrier/kT), with that prefactor assumed, for a guest that is already at the start. It ignores the hop back, and so is no rate of diffusion. Neighbours lie within 0.45 Å of the sum of the two covalent radii. Charges and volumes are Bader's, and are null where the program warned of unstable basins at or beside the guest, and for Be, whose charges proved erratic. Moments are Hirshfeld's, and in a host that is otherwise no magnet a small one on the cell alone may be an artefact. atoms_near lists those within 3.6 Å of the guest, by their x, y and z from it in Å. band is at the one k-point, and gives each image's distance of the guest from its start in Å, and its energy in eV. Of the other bands, an unfinished one was usually stopped as too high, so its top is no saddle, and one to no well ends under 0.05 eV below its top. band's_warnings are the program's own codes. estimated_change_at_a_relaxed_volume_eV comes from the pressures and the bulk modulus, and isn't included in any value.", "lab_check": "This sort of host hasn't been checked. In metallic glasses, changes between guests in the main method's mean activation over the host's own atom missed those in measured activation energies of diffusion by 105% of their size.", "known_errors": "Sites differ, and one guest's barriers in one host scatter by a median 60% of their mean. A missed path leaves a barrier too high. Twice as many bowed paths from another seed moved 48 barriers by a mean of 0.000 eV (0.0% of their mean size). Going from the one k-point to the mesh moved 1309 barriers of voids and vacancies by a mean of 0.05 eV (5% of their mean size), and a 3×3×3 mesh then moved 16 voids' barriers by a mean of 0.02 eV (1% of their mean size). VASP's r²SCAN, on the same structures, differed from 23 barriers by a mean of 0.005 eV (0.5% of their mean size). The test of a top's order left 13 voids' barriers unchanged, 12 of them in metallic glasses. Three more, in trial cells of nitrides, gave no comparison, as the repeat found a lower start. No larger cell was tried.", "the_host": {"cells": "3 periodic cells with no surface, chosen from four or five for a low energy and no strong Bragg peak, though so small a cell can be partly ordered or demixed. Learned potentials quenched them from the melt (NEP89, under 1 GPa, at about 7 and 30 K/ps), with springs to keep hot anions from pairing. The learned PET-MAD-S 1.6 annealed each briefly and kept whichever of 330 or more local disturbances, swaps of unlike atoms among them, lowered it, and r²SCAN relaxed it to about zero stress. Such a glass can still settle further, and a deposited film can be more porous, less pure or crystalline.", "atoms_in_a_cell": {"N": 43, "Si": 26, "W": 43}, "in_r²SCAN_without_spin": {"density_g_cm3": 10.99, "one_cell's_rough_bulk_modulus_GPa": 190, "states_at_the_Fermi_level_per_eV_and_atom": 0.27, "mean_Bader_charges_e": {"N": -1.89, "Si": 1.61, "W": 0.91}}}, "over_the_hops": {"on_W_sites": {"substitution_energy_eV": {"count": 4, "mean": {"r²SCAN": -1.36, "PBEsol": -1.22, "RPBE": -1.23}, "r²SCAN's_range": [-1.95, -0.96], "r²SCAN's_standard_error": 0.22, "methods'_agreement_beyond_0.05_eV": {"on_each_member's_sign": {"agree": 4, "disagree": 0}, "on_each_pair's_order": {"agree": 6, "disagree": 0}}}, "binding_to_the_vacancy_eV": {"count": 3, "mean": {"r²SCAN": -0.15, "PBEsol": -0.17, "RPBE": -0.13}, "r²SCAN's_range": [-0.36, 0.1], "r²SCAN's_standard_error": 0.13, "methods'_agreement_beyond_0.05_eV": {"on_each_member's_sign": {"agree": 3, "disagree": 0}, "on_each_pair's_order": {"agree": 3, "disagree": 0}}}, "barrier_eV": {"count": 3, "mean": {"r²SCAN": 1.33, "PBEsol": 1.35, "RPBE": 1.18}, "r²SCAN's_range": [0.63, 1.78], "r²SCAN's_standard_error": 0.35, "methods'_agreement_beyond_0.05_eV": {"on_each_member's_sign": {"agree": 3, "disagree": 0}, "on_each_pair's_order": {"agree": 3, "disagree": 0}}}, "activation_over_the_host's_own_atom_eV": {"count": 3, "mean": {"r²SCAN": -0.02, "PBEsol": 0.04, "RPBE": 0.0}, "r²SCAN's_range": [-0.4, 0.59], "r²SCAN's_standard_error": 0.31, "methods'_agreement_beyond_0.05_eV": {"on_each_member's_sign": {"agree": 3, "disagree": 0}, "on_each_pair's_order": {"agree": 2, "disagree": 0, "too_close_to_tell": 1}}}}}, "hops": [{"hop": 1, "cell": 1, "between_sites_of": "W", "barrier_eV": {"r²SCAN": 1.57, "PBEsol": 1.64, "RPBE": 1.34}, "end_over_start_eV": {"r²SCAN": -0.32, "PBEsol": -0.21, "RPBE": -0.46}, "substitution_energy_eV": {"r²SCAN": -1.95, "PBEsol": -1.77, "RPBE": -1.75}, "binding_to_the_vacancy_eV": {"r²SCAN": -0.36, "PBEsol": -0.45, "RPBE": -0.37}, "activation_over_the_host's_own_atom_eV": {"r²SCAN": 0.59, "PBEsol": 0.66, "RPBE": 0.55}, "barrier_of_the_host's_own_atom_eV": {"r²SCAN": 1.34, "PBEsol": 1.42, "RPBE": 1.16}, "vacancy's_formation_energy_with_no_guest_eV": {"PBEsol": 0.91, "RPBE": 0.62}, "log10_of_the_hop's_rate_per_s": {"100 °C": {"r²SCAN": -8.4, "PBEsol": -9.2, "RPBE": -5.2, "spread": 4.0}, "400 °C": {"r²SCAN": 1.4, "PBEsol": 0.9, "RPBE": 3.1, "spread": 2.2}}, "in_r²SCAN": {"with_no_vacancy": {"distance_from_the_site_Å": 0.3, "neighbours": {"N": {"count": 3, "shortest_Å": 2.09, "mean_Å": 2.22}, "Si": {"count": 2, "shortest_Å": 2.69, "mean_Å": 2.72}, "W": {"count": 9, "shortest_Å": 2.71, "mean_Å": 3.23}}, "charge_e": 1.48, "volume_Å³": 13.5, "moment_μB": 0.0}, "at_the_start": {"neighbours": {"N": {"count": 3, "shortest_Å": 2.09, "mean_Å": 2.2}, "Si": {"count": 2, "shortest_Å": 2.56, "mean_Å": 2.64}, "W": {"count": 6, "shortest_Å": 2.92, "mean_Å": 3.14}}, "charge_e": 1.56, "volume_Å³": 13.7, "moment_μB": 0.0, "atoms_near": "N -1.51 1.01 1.02; N 0.34 -2.06 -0.29; N -0.75 -0.48 -2.22; Si 2.17 1.16 0.72; Si -0.66 1.30 -2.29; W 1.73 -0.73 2.24; W -2.39 -0.77 1.57; W -0.36 -2.60 1.48; W 1.06 2.65 -1.02; N -2.99 -0.94 -0.51; W -1.87 2.66 0.08; Si -2.28 -1.29 -1.98; N -2.14 2.08 -1.86"}, "at_the_top": {"neighbours": {"N": {"count": 2, "shortest_Å": 2.03, "mean_Å": 2.35}, "Si": {"count": 2, "shortest_Å": 2.54, "mean_Å": 2.71}, "W": {"count": 7, "shortest_Å": 2.71, "mean_Å": 3.05}}, "charge_e": 1.28, "volume_Å³": 15.3, "moment_μB": 0.0, "atoms_near": "N -1.94 0.56 0.23; Si 2.47 0.59 -0.08; N 0.49 0.01 2.63; W 1.90 -1.22 1.49; Si -0.75 0.47 -2.75; W 0.96 1.97 -1.88; W -2.48 -1.35 0.68; W -0.14 -3.05 0.52; W -2.00 2.27 -0.67; W -0.73 -1.55 2.60; N 0.65 -2.82 -1.35; Si 0.20 3.26 0.08; W -2.70 1.17 1.97"}, "moving_most_across_the_top": "the guest", "at_the_end": {"neighbours": {"N": {"count": 2, "shortest_Å": 2.04, "mean_Å": 2.07}, "Si": {"count": 2, "shortest_Å": 2.53, "mean_Å": 2.6}, "W": {"count": 10, "shortest_Å": 2.9, "mean_Å": 3.09}}, "charge_e": 1.37, "volume_Å³": 13.3, "moment_μB": 0.0}, "jump_Å": 2.36, "neighbours_left_behind": 4, "other_atoms_that_moved_over_1_Å": [], "band": [[0.0, 0.0], [0.1, 0.02], [0.3, 0.38], [1.0, 1.57], [1.8, 0.55], [2.2, -0.15], [2.4, -0.39]], "moved_with_spin": false, "rise_in_the_cell's_pressure_from_start_to_top_GPa": 1.54, "estimated_change_at_a_relaxed_volume_eV": {"barrier": 0.01}}}, {"hop": 2, "cell": 1, "between_sites_of": "W", "no_barrier": "Beside this guest, a host atom (Si) moved into the vacancy, so the guest doesn't make this hop.", "no_binding": "The vacancy didn't stay open beside this guest.", "substitution_energy_eV": {"r²SCAN": -1.42, "PBEsol": -1.27, "RPBE": -1.28}, "barrier_of_the_host's_own_atom_eV": {"r²SCAN": 1.41, "PBEsol": 1.29, "RPBE": 1.21}, "in_r²SCAN": {"with_no_vacancy": {"distance_from_the_site_Å": 0.0, "neighbours": {"N": {"count": 3, "shortest_Å": 1.97, "mean_Å": 2.21}, "Si": {"count": 2, "shortest_Å": 2.63, "mean_Å": 2.9}, "W": {"count": 5, "shortest_Å": 2.74, "mean_Å": 2.92}}, "charge_e": 1.46, "volume_Å³": 13.7, "moment_μB": 0.0}, "at_the_start": {"neighbours": {"N": {"count": 3, "shortest_Å": 2.14, "mean_Å": 2.47}, "Si": {"count": 2, "shortest_Å": 2.84, "mean_Å": 2.98}, "W": {"count": 5, "shortest_Å": 2.77, "mean_Å": 2.92}}, "charge_e": 1.21, "volume_Å³": 16.1, "moment_μB": 0.0, "atoms_near": "N 1.95 -0.68 0.58; N -2.19 1.07 -0.59; N -0.11 -2.76 0.21; W 2.11 -1.09 -1.44; W -1.20 0.56 -2.47; W 2.45 1.39 0.23; Si 1.38 1.37 -2.07; W -0.22 -2.35 -1.95; Si -2.47 -0.63 1.79; N -1.39 2.25 1.69; W -0.83 0.64 2.98; Si -1.96 2.65 0.09; Si 1.55 1.57 2.66; Si 2.64 -0.95 2.17"}}}, {"hop": 3, "cell": 2, "between_sites_of": "W", "barrier_eV": {"r²SCAN": 0.63, "PBEsol": 0.57, "RPBE": 0.4}, "end_over_start_eV": {"r²SCAN": 0.29, "PBEsol": 0.19, "RPBE": 0.15}, "substitution_energy_eV": {"r²SCAN": -1.11, "PBEsol": -1.01, "RPBE": -1.02}, "binding_to_the_vacancy_eV": {"r²SCAN": 0.1, "PBEsol": 0.11, "RPBE": 0.14}, "activation_over_the_host's_own_atom_eV": {"r²SCAN": -0.4, "PBEsol": -0.3, "RPBE": -0.33}, "barrier_of_the_host's_own_atom_eV": {"r²SCAN": 0.93, "PBEsol": 0.76, "RPBE": 0.6}, "vacancy's_formation_energy_with_no_guest_eV": {"r²SCAN": 1.03, "PBEsol": 1.45, "RPBE": 1.05}, "log10_of_the_hop's_rate_per_s": {"100 °C": {"r²SCAN": 4.4, "PBEsol": 5.1, "RPBE": 7.5, "spread": 3.1}, "400 °C": {"r²SCAN": 8.4, "PBEsol": 8.9, "RPBE": 10.1, "spread": 1.7}}, "in_r²SCAN": {"with_no_vacancy": {"distance_from_the_site_Å": 0.0, "neighbours": {"N": {"count": 2, "shortest_Å": 2.24, "mean_Å": 2.26}, "Si": {"count": 3, "shortest_Å": 2.52, "mean_Å": 2.63}, "W": {"count": 10, "shortest_Å": 2.61, "mean_Å": 3.11}}, "charge_e": 1.18, "volume_Å³": 13.0, "moment_μB": 0.0}, "at_the_start": {"neighbours": {"N": {"count": 2, "shortest_Å": 2.25, "mean_Å": 2.29}, "Si": {"count": 3, "shortest_Å": 2.51, "mean_Å": 2.6}, "W": {"count": 9, "shortest_Å": 2.84, "mean_Å": 3.16}}, "charge_e": 1.15, "volume_Å³": 14.5, "moment_μB": 0.0}, "at_the_top": {"neighbours": {"N": {"count": 2, "shortest_Å": 2.15, "mean_Å": 2.39}, "Si": {"count": 2, "shortest_Å": 2.56, "mean_Å": 2.65}, "W": {"count": 7, "shortest_Å": 2.74, "mean_Å": 3.03}}, "charge_e": 1.16, "volume_Å³": 14.7, "moment_μB": 0.0, "atoms_near": "N 1.26 0.96 1.45; Si -2.28 0.50 -1.06; N -1.38 -0.87 2.06; Si 2.32 0.74 -1.26; W 1.88 -1.02 1.71; W -0.51 0.85 2.60; W 1.25 -2.43 -0.90; W 0.83 2.76 0.69; W -1.14 -1.50 -2.53; W -1.95 2.46 0.60; Si 1.16 -0.69 -2.91; W -3.14 -0.39 1.48; Si -1.04 -3.33 -0.55"}, "moving_most_across_the_top": "the guest", "at_the_end": {"neighbours": {"N": {"count": 2, "shortest_Å": 2.06, "mean_Å": 2.14}, "Si": {"count": 1, "shortest_Å": 2.52, "mean_Å": 2.52}, "W": {"count": 8, "shortest_Å": 2.73, "mean_Å": 3.06}}, "charge_e": 1.3, "volume_Å³": 14.4, "moment_μB": 0.0}, "jump_Å": 1.47, "neighbours_left_behind": 6, "other_atoms_that_moved_over_1_Å": [], "band": [[0.0, 0.0], [0.0, 0.21], [0.1, 0.36], [0.3, 0.4], [0.5, 0.42], [0.9, 0.5], [1.2, 0.36], [1.4, 0.26], [1.5, 0.23]], "moved_with_spin": false, "rise_in_the_cell's_pressure_from_start_to_top_GPa": 0.69, "estimated_change_at_a_relaxed_volume_eV": {"barrier": 0.0}}}, {"hop": 4, "cell": 3, "between_sites_of": "W", "barrier_eV": {"r²SCAN": 1.78, "PBEsol": 1.83, "RPBE": 1.79}, "end_over_start_eV": {"r²SCAN": -0.91, "PBEsol": -0.85, "RPBE": -0.61}, "substitution_energy_eV": {"r²SCAN": -0.96, "PBEsol": -0.84, "RPBE": -0.86}, "binding_to_the_vacancy_eV": {"r²SCAN": -0.19, "PBEsol": -0.17, "RPBE": -0.16}, "activation_over_the_host's_own_atom_eV": {"r²SCAN": -0.23, "PBEsol": -0.25, "RPBE": -0.22}, "barrier_of_the_host's_own_atom_eV": {"r²SCAN": 2.19, "PBEsol": 2.25, "RPBE": 2.16}, "log10_of_the_hop's_rate_per_s": {"100 °C": {"r²SCAN": -11.1, "PBEsol": -11.8, "RPBE": -11.2, "spread": 0.7}, "400 °C": {"r²SCAN": -0.2, "PBEsol": -0.5, "RPBE": -0.2, "spread": 0.3}}, "in_r²SCAN": {"with_no_vacancy": {"distance_from_the_site_Å": 0.1, "neighbours": {"N": {"count": 2, "shortest_Å": 2.1, "mean_Å": 2.16}, "Si": {"count": 4, "shortest_Å": 2.56, "mean_Å": 2.82}, "W": {"count": 8, "shortest_Å": 2.69, "mean_Å": 3.01}}, "charge_e": 1.25, "volume_Å³": 12.8, "moment_μB": 0.0}, "at_the_start": {"neighbours": {"N": {"count": 2, "shortest_Å": 2.02, "mean_Å": 2.1}, "Si": {"count": 4, "shortest_Å": 2.5, "mean_Å": 2.8}, "W": {"count": 6, "shortest_Å": 2.77, "mean_Å": 2.97}}, "charge_e": 1.29, "volume_Å³": 13.4, "moment_μB": 0.0, "atoms_near": "N -0.66 0.07 1.91; N -1.25 -1.75 -0.41; Si 0.48 -2.40 -0.51; Si 1.70 0.86 -1.75; W -0.89 1.58 -2.09; W 2.71 0.30 0.54; W 0.91 1.06 2.57; W -2.41 -0.51 -1.63; Si -2.28 -0.44 1.88; Si 1.58 2.70 0.17; W -0.92 2.96 0.55; N -3.15 0.02 0.42; W 0.26 -1.52 -2.89; N 2.74 -1.85 1.34"}, "at_the_top": {"neighbours": {"N": {"count": 3, "shortest_Å": 1.99, "mean_Å": 2.16}, "Si": {"count": 3, "shortest_Å": 2.39, "mean_Å": 2.72}, "W": {"count": 3, "shortest_Å": 2.63, "mean_Å": 2.97}}, "charge_e": 1.51, "volume_Å³": 13.9, "moment_μB": 0.0}, "moving_most_across_the_top": "the guest", "at_the_end": {"neighbours": {"N": {"count": 4, "shortest_Å": 2.03, "mean_Å": 2.15}, "Si": {"count": 3, "shortest_Å": 2.6, "mean_Å": 2.89}, "W": {"count": 5, "shortest_Å": 2.84, "mean_Å": 3.02}}, "charge_e": 1.8, "volume_Å³": 12.3, "moment_μB": 0.0}, "jump_Å": 2.59, "neighbours_left_behind": 7, "other_atoms_that_moved_over_1_Å": [], "band": [[0.0, 0.0], [0.1, 0.15], [0.3, 0.13], [0.9, 0.12], [0.3, 0.12], [0.1, 0.12], [0.3, 0.4], [0.8, 0.94], [1.3, 1.68], [2.1, -0.12], [2.6, -0.86]], "moved_with_spin": false, "rise_in_the_cell's_pressure_from_start_to_top_GPa": 0.2, "estimated_change_at_a_relaxed_volume_eV": {"barrier": 0.0}}}], "run_times": ["r²SCAN relaxations and elastic bands in our DFT code, for a hop into a vacancy, 4 runs (111 atoms): 34 to 45 s each on one H200.", "searches for lower electronic states, and single points in r²SCAN, PBEsol and RPBE, in our DFT code, 6 runs (111 to 112 atoms): 32 to 93 s each on one H200.", "a search for paths on the learned potential PET-MAD-S 1.6, 4 runs (111 atoms): 401 to 529 s each on 4 vCPUs (Intel Xeon).", "r²SCAN relaxations and elastic bands in our DFT code, for a hop into a vacancy, 4 runs (111 atoms): 29 to 95 s each on one H100.", "searches for lower electronic states, and single points in r²SCAN, PBEsol and RPBE, in our DFT code, 9 runs (111 to 112 atoms): 30 to 125 s each on one H100.", "r²SCAN relaxations in our DFT code, of a guest on the host's site, 4 runs (112 atoms): 112 to 198 s each on 8 vCPUs (AMD EPYC 9755).", "r²SCAN relaxation of an element's crystal in our DFT code, 2 runs (1 atoms): 9 s each on 8 vCPUs (AMD EPYC).", "PBEsol relaxation of an element's crystal in our DFT code, 2 runs (1 atoms): 7 s each on 8 vCPUs (AMD EPYC).", "RPBE relaxation of an element's crystal in our DFT code, 2 runs (1 atoms): 6 to 8 s each on 8 vCPUs (AMD EPYC)."]}